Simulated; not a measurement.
{"formula": "La2PtO4", "space_group": "Cmce", "property": "Seebeck coefficient against doping and temperature", "of": {"carriers": "holes"}, "method": {"name": "Boltzmann equation at a constant relaxation time, on r²SCAN's bands with spin–orbit coupling", "program": "The DFT code and BoltzTraP2 26.3.1", "known_error": "In our tests on 18 doped crystals with gaps under 1 eV in r²SCAN, it missed 76 measured coefficients by 24 μV/K in the median, and nine in ten by under 100."}, "notes": ["BoltzTraP2 interpolated the bands from 312 k-points that symmetry leaves distinct, and misses further points near the edges by about 1 meV.", "Each mass is that of one parabolic band with as many holes and the same conductivity or Seebeck coefficient. Those are of the holes alone, and count the undoped crystal's own among them.", "While one sign of carrier conducts, the coefficient depends on how the relaxation time changes with energy, and not on its length. The second set of values has scattering in proportion to the density of states, which in doped crystals missed measurements by more, nearly always falling short, and sometimes had the wrong sign.", "Doping only moves the Fermi level in the static crystal's bands, which is crude at 10²¹ per cm³. Phonon drag and polarons are left out, and whether the crystal can be so doped or so heated isn't calculated.", "The remaining notes are on the crystal's structure and ground state.", "With spin–orbit coupling a gap in r²SCAN is usually too narrow, so it needn't be nearer the real one than the gap without."], "caution": "Some of these results are doubtful; see the notes after them.", "structure": {"cell": {"a": 13.118, "b": 5.709, "c": 5.706}, "sites": [["La", "8d", 0.3454, 0, 0], ["Pt", "4a", 0, 0, 0], ["O", "8e", 0.25, 0.2427, 0.25], ["O", "8f", 0, 0.1941, 0.6941]], "relaxed_in": "r²SCAN", "starting_structure": "a calculated one from the Alexandria database"}, "values": {"net_doping_per_cm3": [1e+18, 1e+19, 1e+20, 1e+21], "seebeck_coefficient_microvolt_per_K": {"300 K": [742, 544, 354, 189], "600 K": [396, 620, 430, 232], "900 K": [-106, 122, 431, 250]}, "seebeck_coefficient_with_scattering_by_density_of_states_microvolt_per_K": {"300 K": [611, 414, 231, 146], "600 K": [-117, 575, 412, 242], "900 K": [-401, -270, 387, 269]}, "seebeck_coefficient_by_axis_microvolt_per_K": {"a": {"300 K": [628, 430, 238, 84], "600 K": [700, 532, 335, 149], "900 K": [537, 526, 385, 196]}, "b": {"300 K": [748, 550, 359, 191], "600 K": [391, 621, 431, 233], "900 K": [-110, 118, 431, 250]}, "c": {"300 K": [743, 546, 356, 191], "600 K": [395, 621, 431, 234], "900 K": [-106, 122, 432, 251]}}, "conductivity_over_relaxation_time_1e18_per_ohm_m_s": {"300 K": [0.0095, 0.095, 0.94, 9.2], "600 K": [0.016, 0.096, 0.95, 9.5], "900 K": [0.26, 0.25, 0.97, 9.5]}, "conductivity_over_relaxation_time_by_axis_1e18_per_ohm_m_s": {"a": {"300 K": [0.00087, 0.0086, 0.077, 0.4], "600 K": [0.00045, 0.0036, 0.034, 0.26], "900 K": [0.0025, 0.0039, 0.024, 0.2]}, "b": {"300 K": [0.014, 0.14, 1.4, 14], "600 K": [0.023, 0.14, 1.4, 14], "900 K": [0.38, 0.37, 1.4, 14]}, "c": {"300 K": [0.014, 0.14, 1.4, 14], "600 K": [0.023, 0.14, 1.4, 14], "900 K": [0.38, 0.38, 1.5, 14]}}, "undoped_seebeck_coefficient_microvolt_per_K": {"600 K": -158, "900 K": -130}, "undoped_seebeck_coefficient_with_scattering_by_density_of_states_microvolt_per_K": {"600 K": -555, "900 K": -410}, "undoped_seebeck_coefficient_by_axis_microvolt_per_K": {"a": {"600 K": 724, "900 K": 536}, "b": {"600 K": -164, "900 K": -134}, "c": {"600 K": -160, "900 K": -130}}, "undoped_conductivity_over_relaxation_time_1e18_per_ohm_m_s": {"600 K": 0.014, "900 K": 0.26}, "undoped_conductivity_over_relaxation_time_by_axis_1e18_per_ohm_m_s": {"a": {"600 K": 0.0002, "900 K": 0.0024}, "b": {"600 K": 0.021, "900 K": 0.39}, "c": {"600 K": 0.021, "900 K": 0.39}}, "undoped_carriers_of_each_sign_per_cm3": {"600 K": 5.5e+17, "900 K": 9.4e+18}, "fermi_level_below_the_valence_band_top_eV": {"300 K": [-0.14, -0.08, -0.02, 0.06], "600 K": [-0.34, -0.23, -0.11, 0.02], "900 K": [-0.4, -0.36, -0.22, -0.03]}, "conductivity_mass_in_electron_masses": {"300 K": [3.0, 3.0, 3.0, 3.0], "600 K": [3.0, 3.0, 3.0, 3.0], "900 K": [3.0, 3.0, 3.0, 3.0]}, "seebeck_mass_in_electron_masses": {"300 K": [6.9, 6.9, 7.3, 8.8], "600 K": [6.6, 6.6, 6.6, 6.3], "900 K": [5.2, 5.2, 5.2, 4.9]}, "highest_power_factor_over_relaxation_time_1e10_W_per_m_K2_s": {"300 K": 33, "600 K": 52, "900 K": 59}, "doping_at_that_power_factor_per_cm3": {"300 K": 1e+21, "600 K": 1e+21, "900 K": 1e+21}, "seebeck_coefficient_at_that_power_factor_microvolt_per_K": {"300 K": 189, "600 K": 232, "900 K": 250}, "gap_of_these_bands_eV": 0.73}, "ground_state": {"method": "r²SCAN", "program": "dft", "energy_above_hull_meV_per_atom": 36, "magnetic_order": "none"}, "notes_on_the_results": {"notes": ["The undoped crystal's own electrons and holes change the coefficient by 10 μV/K or more up to 10¹⁸ per cm³ at 600 K and up to 10²⁰ at 900 K, and the second set's often at heavier doping and lower temperature too. Those values, of which some even have their sign reversed, hang on the gap, and on giving electrons and holes the same relaxation time. r²SCAN usually makes a gap too narrow. HSE06 gives these bands a gap of 1.76 eV.", "The bands have a gap of 0.73 eV, against a gap of 0.86 eV without spin–orbit coupling. r²SCAN puts empty f bands too low and filled ones too high, so these results would be unreliable if the narrow f bands of La lay near a band edge, which this calculation doesn't tell.", "Within 0.3 eV of their top, the valence bands have maxima at Γ (one valley), at the zone-boundary point k = (0.5, 0.5, 0.5) (one valley, 0.10 eV lower) and at Γ (one valley, 0.29 eV lower). Here k is in the reciprocal axes of the conventional cell. Valleys with a barrier of under 15 meV between them count as one.", "The undoped values hang on the gap, and the coefficient above all on the assumption that electrons and holes have the same relaxation time. At 300 K the gap is too wide for the sums to give them.", "The values without an axis are for grains of all orientations side by side. It can conduct under 5% as well along a as it does at best, so the coefficient there is of little use, and a few carriers of the other sign can set it.", "The highest power factor is sought among the dopings of 10¹⁷ to 10²¹ per cm³ that give the coefficient the carriers' own sign, and leave the Fermi level within 0.5 eV of the gap. At 300, 600 and 900 K it is still rising at one of those limits.", "The remaining notes are on the crystal's structure and ground state.", "Learned potentials relaxed some other structures of this formula and put them higher, and DFT didn't calculate them, so one may still be lower.", "In our tests on compounds of Rh, Ir, Pd, Pt or Au with oxygen or a halogen, so narrow a gap in r²SCAN was typically 45 to 65% narrower than HSE06's, which may itself be too wide."]}, "run_times": {"this_property": ["r²SCAN+SOC single point with band energies, 3 runs (14 atoms, 96 k-points): from 14 s (bands at 42 k-points) to 59 s (bands at 168 k-points) on 16 vCPUs (AMD EPYC), summing to 1.8 min.", "BoltzTraP2, band interpolation and Boltzmann transport (14 atoms, 7 bands, 312 irreducible k-points): 4 s on 4 vCPUs (Intel Xeon).", "BoltzTraP2, band interpolation and search for valleys (14 atoms, 7 bands, 312 irreducible k-points): 2 s on 4 vCPUs (Intel Xeon).", "Together these used 29 vCPU-minutes."]}}